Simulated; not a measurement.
{"material": "amorphous SiO₂/largely crystalline HfO₂ with an oxide layer of 75% Ce and 25% Ac", "family": "dipole layers between amorphous silica and largely crystalline hafnia", "design": {"dopant": "Ac", "codopant": "Ce", "share": 75}, "added_cations_1e14_per_cm2": {"Ac": 1.81, "Ce": 5.44}, "method": "Learned potentials made this structure. NEP89 quenched the two films, and PET-MAD relaxed them, and then, with every mass set to 25 u, melted the middle of the stack at 5000 K, held it at 3200 K for 4.5 ps, cooled it to 1400 K in 9 ps and then to 100 K, and relaxed it. r²SCAN at 500 eV (PAW, Γ point, dipole correction) then relaxed it for up to 12 steps, towards 0.12 eV/Å. Atoms tagged 0 stayed where the potentials put them, and those tagged 2 moved as one body. The undoped stacks' and crystalline oxides' values were calculated beforehand in the DFT code, with the same PAW files. A threshold shift is the vacuum step of a blank, which is the same stack with a layer of HfO₂, less this stack's.", "check_against_measurements": "This method missed its check: for six elements, differences between mean shifts were 0.32 V off, where 0.25 was allowed and predicting no change gives 0.44. That supports a large change's direction, and not its size. The other quantities are unchecked. No measured shift was compared for Ac. No measured shift was compared for Ce.", "limits": "There is no silicon channel, gate metal or fixed charge, and the layer was put at the interface by hand. The potentials have no explicit long-range electrostatics. PET-MAD's energies favour large dipoles more than r²SCAN's do, so it probably exaggerates differences between layers. The slab's free faces can set its gap. The melt's height is fixed by an assumed volume for each oxide, which the added thickness mostly repeats.", "note": "This is one small glass. Its step scatters from glass to glass by 0.6 to 1.2 V, depending on the layer, so only the mean of many is a prediction. A state's shares are as the DFT code divides it among the atoms, and another division would give other shares.", "zero_of_the_shifts": "The blank only adds HfO₂ to HfO₂, which should shift nothing, yet its vacuum step lies 0.26 ± 0.05 V from that of the stack with no layer, for an unknown cause. So the zero of these shifts is unsure by about that much, and those from the blank were mostly more negative than the measured ones.", "threshold_shift_of_all_cells_V": {"mean": -0.595, "standard_error": 0.069, "cells": 121, "mean_from_the_stack_with_no_layer": -0.328}, "r2SCAN": {"vacuum_step_hafnia_less_silica_eV": -0.591, "slab_gap_eV": 1.135, "highest_filled_state_shares": {"O": 0.95, "Si": 0.0, "Hf": 0.04, "Ce": 0.0, "Ac": 0.0}, "lowest_empty_state_shares": {"O": 0.03, "Si": 0.0, "Hf": 0.0, "Ce": 0.97, "Ac": 0.0}, "threshold_shift_V": -0.425, "largest_force_left_eV_per_angstrom": 1.128, "dopants": {"Ac": {"effective_coordination_number": 6.03, "oxygen_bond_angstrom": 2.559, "share_of_its_oxygens_on_Si": 0.67, "share_of_its_oxygens_on_Hf": 0.42}, "Ce": {"effective_coordination_number": 5.04, "oxygen_bond_angstrom": 2.231, "share_of_its_oxygens_on_Si": 0.5, "share_of_its_oxygens_on_Hf": 0.42}}, "Si_O_Si_bridges": 41, "oxygens_on_one_Si": 14, "O_O_bonds": 0}, "structure_from_the_learned_potentials": {"cell_angstrom": [10.5, 10.5, 30.0], "elements": "O Si O O O Si Si Si Si O O Si O O O O Si O O O O O O Si O Si O O O O O Si O O O O Si O O Si O O Si O Si Si O O O Si Si Si Si O Si Si O Si O O O Si Si O O O O O O O O O O Hf O O O Hf Hf Hf O O O Hf O O O O Hf Hf Hf Hf O Hf Hf O O O O O Hf Hf O O O Hf Hf Hf O O O O O O O Hf O O O O O O O Hf O O Hf Hf Hf O O Hf O O O O Hf O O O O O O Hf O Ce O O O Ce O Ac O Ce O Ce O O Ce O Ce Ac O O O O O", "tags": "10011101111111000001100011010111011110101011100001010001110100000111000122221112212121111111212211222121222122221112111221121212211122112211221211111111111111111111111", "positions_angstrom": [[3.223, 7.729, 11.062], [4.524, 10.298, 5.999], [1.972, 4.996, 6.545], [5.305, 8.91, 9.752], [2.918, 10.138, 9.922], [2.891, 0.591, 12.471], [3.104, 3.962, 7.116], [9.206, 7.135, 15.948], [4.828, 7.681, 10.749], [0.757, 8.317, 10.494], [5.78, 10.054, 14.181], [2.186, 8.964, 10.828], [0.158, 6.444, 15.472], [7.252, 4.77, 11.139], [4.598, 0.019, 7.637], [3.506, 0.895, 5.336], [0.924, 6.164, 7.011], [7.426, 4.479, 6.392], [9.435, 8.549, 8.709], [9.844, 4.117, 11.109], [2.258, 4.57, 12.946], [1.912, 10.171, 6.941], [0.801, 6.593, 8.58], [9.848, 1.529, 6.344], [5.287, 4.047, 17.356], [5.939, 4.0, 11.858], [3.828, 8.836, 5.775], [9.203, 1.45, 12.319], [4.62, 3.964, 6.448], [2.049, 1.742, 11.716], [5.05, 6.279, 9.977], [10.279, 7.443, 9.52], [3.237, 8.404, 8.294], [8.733, 0.055, 14.917], [6.378, 2.598, 12.44], [2.418, 1.246, 16.481], [5.664, 9.767, 12.608], [7.57, 10.186, 7.593], [9.297, 9.354, 12.487], [2.565, 8.672, 6.819], [7.028, 10.411, 11.948], [9.697, 3.078, 6.75], [9.35, 9.27, 14.13], [3.575, 5.849, 14.867], [3.626, 4.581, 13.83], [2.15, 1.126, 6.219], [9.974, 0.565, 7.657], [9.91, 5.659, 6.627], [6.497, 2.114, 6.98], [4.751, 4.749, 9.426], [7.138, 0.727, 6.409], [8.641, 0.097, 11.626], [8.919, 4.444, 7.098], [8.658, 4.427, 8.717], [4.135, 9.626, 8.922], [8.68, 4.915, 10.3], [5.519, 8.174, 12.149], [2.458, 2.121, 15.128], [6.092, 4.233, 8.595], [2.037, 9.664, 12.298], [2.488, 2.455, 7.115], [8.942, 10.105, 8.475], [6.124, 3.7, 7.051], [1.508, 7.546, 6.337], [8.492, 1.073, 5.564], [9.207, 6.485, 10.268], [2.2, 7.054, 17.215], [8.655, 7.862, 14.579], [3.309, 4.565, 8.581], [6.03, 0.002, 5.463], [0.724, 1.404, 5.486], [4.763, 3.817, 10.728], [3.756, 2.75, 22.846], [5.506, 3.867, 23.127], [0.259, 5.277, 22.645], [5.499, 5.238, 24.596], [3.652, 9.579, 18.85], [7.241, 0.381, 20.525], [7.308, 5.612, 20.518], [7.258, 1.284, 24.237], [7.256, 0.027, 22.655], [5.553, 8.671, 17.181], [2.005, 10.487, 24.609], [5.474, 2.986, 19.323], [7.253, 8.001, 22.838], [5.478, 9.441, 20.909], [2.01, 9.37, 20.935], [7.371, 4.272, 18.981], [2.056, 8.069, 19.125], [3.736, 0.319, 20.468], [0.26, 5.596, 20.544], [2.018, 2.971, 19.293], [3.744, 5.278, 22.645], [9.0, 2.895, 19.335], [9.009, 3.865, 23.13], [9.002, 5.24, 24.597], [2.021, 1.435, 20.733], [5.54, 4.181, 20.968], [9.011, 10.488, 24.607], [5.506, 10.488, 24.61], [5.503, 9.118, 23.137], [3.882, 5.724, 20.654], [3.753, 0.026, 22.653], [3.774, 1.866, 18.956], [0.258, 2.75, 22.848], [3.749, 6.529, 24.231], [2.006, 3.868, 23.134], [0.324, 0.261, 20.516], [0.257, 0.028, 22.649], [0.252, 8.002, 22.841], [5.51, 2.43, 24.656], [1.998, 7.681, 24.66], [0.136, 4.291, 18.97], [9.007, 6.686, 20.777], [7.379, 9.561, 19.056], [3.757, 1.281, 24.237], [9.019, 4.143, 21.0], [0.251, 7.022, 19.053], [0.426, 9.557, 18.837], [2.009, 2.43, 24.664], [5.504, 7.678, 24.659], [5.476, 1.455, 20.758], [2.88, 0.962, 14.036], [7.251, 6.531, 24.226], [7.193, 1.828, 18.965], [7.248, 5.276, 22.641], [5.67, 8.27, 19.193], [9.004, 9.118, 23.133], [0.258, 1.279, 24.237], [9.041, 1.394, 20.722], [5.613, 6.75, 20.817], [9.013, 8.143, 19.224], [7.26, 2.752, 22.843], [8.999, 7.68, 24.658], [8.496, 5.747, 16.45], [1.859, 4.106, 20.986], [2.002, 9.118, 23.134], [3.751, 8.001, 22.847], [0.368, 9.296, 14.715], [3.662, 4.388, 19.203], [2.002, 5.238, 24.607], [9.007, 2.431, 24.664], [9.146, 9.368, 20.935], [0.252, 6.532, 24.23], [9.193, 2.903, 17.197], [7.201, 3.813, 16.487], [9.286, 8.276, 17.099], [8.806, 0.122, 10.015], [4.407, 0.163, 12.045], [0.122, 4.457, 16.562], [3.236, 9.063, 15.527], [2.002, 7.633, 14.277], [7.291, 7.025, 18.958], [7.272, 1.535, 14.053], [3.98, 7.003, 18.978], [3.643, 5.577, 17.163], [2.021, 3.948, 17.242], [2.084, 6.685, 20.672], [4.583, 10.226, 16.351], [0.312, 1.714, 18.907], [0.52, 3.047, 12.467], [0.077, 0.295, 16.732], [0.938, 2.709, 14.819], [5.08, 4.76, 13.059], [6.274, 1.834, 15.877], [3.595, 3.277, 14.852], [8.186, 3.383, 14.683]]}, "structure_after_r2SCAN": {"cell_angstrom": [10.5, 10.5, 30.0], "elements": "O Si O O O Si Si Si Si O O Si O O O O Si O O O O O O Si O Si O O O O O Si O O O O Si O O Si O O Si O Si Si O O O Si Si Si Si O Si Si O Si O O O Si Si O O O O O O O O O O Hf O O O Hf Hf Hf O O O Hf O O O O Hf Hf Hf Hf O Hf Hf O O O O O Hf Hf O O O Hf Hf Hf O O O O O O O Hf O O O O O O O Hf O O Hf Hf Hf O O Hf O O O O Hf O O O O O O Hf O Ce O O O Ce O Ac O Ce O Ce O O Ce O Ce Ac O O O O O", "tags": "10011101111111000001100011010111011110101011100001010001110100000111000122221112212121111111212211222121222122221112111221121212211122112211221211111111111111111111111", "positions_angstrom": [[3.279, 7.75, 11.054], [4.524, 10.298, 5.999], [1.972, 4.996, 6.545], [5.325, 8.898, 9.718], [2.946, 10.172, 9.906], [3.051, 0.631, 12.439], [3.104, 3.962, 7.116], [10.028, 7.422, 15.892], [4.88, 7.689, 10.753], [0.813, 8.363, 10.448], [5.851, 10.081, 14.202], [2.238, 8.978, 10.813], [1.023, 6.905, 15.404], [7.314, 4.808, 11.078], [4.598, 0.019, 7.637], [3.506, 0.895, 5.336], [0.924, 6.164, 7.011], [7.426, 4.479, 6.392], [9.435, 8.549, 8.709], [9.91, 4.128, 11.141], [2.276, 4.652, 13.025], [1.912, 10.171, 6.941], [0.801, 6.593, 8.58], [9.848, 1.529, 6.344], [6.407, 4.376, 17.112], [6.007, 4.092, 11.806], [3.828, 8.836, 5.775], [9.304, 1.524, 12.23], [4.62, 3.964, 6.448], [2.193, 1.874, 11.954], [5.07, 6.264, 10.0], [10.31, 7.466, 9.524], [3.237, 8.404, 8.294], [9.14, 0.192, 14.814], [6.449, 2.805, 12.63], [3.265, 1.42, 16.44], [5.801, 9.842, 12.612], [7.57, 10.186, 7.593], [9.631, 9.478, 12.436], [2.565, 8.672, 6.819], [7.221, 10.418, 12.024], [9.697, 3.078, 6.75], [9.857, 9.446, 14.065], [3.752, 5.788, 14.885], [3.757, 4.665, 13.679], [2.15, 1.126, 6.219], [9.974, 0.565, 7.657], [9.91, 5.659, 6.627], [6.497, 2.114, 6.98], [4.756, 4.737, 9.43], [7.138, 0.727, 6.409], [8.809, 0.124, 11.599], [8.919, 4.444, 7.098], [8.658, 4.427, 8.717], [4.135, 9.626, 8.922], [8.769, 4.916, 10.302], [5.575, 8.242, 12.149], [3.026, 2.076, 14.974], [6.092, 4.233, 8.595], [2.188, 9.712, 12.256], [2.488, 2.455, 7.115], [8.942, 10.105, 8.475], [6.124, 3.7, 7.051], [1.508, 7.546, 6.337], [8.492, 1.073, 5.564], [9.264, 6.496, 10.28], [2.91, 6.57, 17.345], [9.282, 8.003, 14.569], [3.309, 4.565, 8.581], [6.03, 0.002, 5.463], [0.724, 1.404, 5.486], [4.846, 3.741, 10.689], [4.831, 3.158, 22.697], [6.582, 4.275, 22.978], [1.335, 5.685, 22.496], [6.575, 5.646, 24.447], [4.812, 9.934, 18.85], [8.331, 0.743, 20.39], [8.325, 5.989, 20.374], [8.334, 1.692, 24.088], [8.332, 0.435, 22.506], [6.442, 9.09, 17.06], [3.08, 10.895, 24.46], [6.578, 3.339, 19.202], [8.329, 8.409, 22.689], [6.566, 9.832, 20.802], [3.044, 9.749, 20.722], [8.404, 4.618, 18.854], [3.043, 8.483, 18.837], [4.831, 0.725, 20.398], [1.319, 6.027, 20.408], [3.098, 3.293, 19.155], [4.82, 5.686, 22.496], [10.075, 3.29, 19.241], [10.085, 4.273, 22.981], [10.078, 5.648, 24.448], [3.11, 1.823, 20.61], [6.612, 4.567, 20.821], [10.087, 10.896, 24.458], [6.582, 10.896, 24.461], [6.579, 9.526, 22.988], [4.867, 6.088, 20.471], [4.828, 0.434, 22.504], [4.882, 2.159, 18.783], [1.334, 3.158, 22.699], [4.825, 6.937, 24.082], [3.082, 4.276, 22.985], [1.378, 0.647, 20.372], [1.333, 0.436, 22.5], [1.328, 8.41, 22.692], [6.585, 2.838, 24.507], [3.074, 8.089, 24.511], [1.24, 4.692, 18.837], [10.028, 7.08, 20.658], [8.377, 9.932, 18.903], [4.833, 1.689, 24.088], [10.105, 4.56, 20.849], [1.237, 7.459, 18.938], [1.322, 9.954, 18.703], [3.084, 2.838, 24.515], [6.58, 8.086, 24.51], [6.574, 1.861, 20.638], [3.145, 0.655, 14.069], [8.327, 6.939, 24.077], [8.295, 2.176, 18.808], [8.324, 5.684, 22.492], [6.67, 8.628, 19.087], [10.08, 9.526, 22.984], [1.334, 1.687, 24.088], [10.096, 1.804, 20.617], [6.588, 7.132, 20.646], [10.007, 8.528, 19.137], [8.336, 3.16, 22.694], [10.075, 8.088, 24.508], [9.501, 5.961, 16.395], [2.988, 4.537, 20.816], [3.078, 9.526, 22.985], [4.827, 8.409, 22.698], [0.876, 9.594, 14.619], [4.792, 4.683, 19.038], [3.078, 5.646, 24.458], [10.083, 2.839, 24.514], [10.144, 9.796, 20.81], [1.328, 6.94, 24.081], [10.252, 3.271, 17.086], [8.371, 3.999, 16.334], [10.118, 8.587, 17.01], [8.833, 0.146, 9.992], [4.578, 0.237, 11.964], [1.376, 4.972, 16.579], [3.515, 9.045, 16.681], [2.814, 8.179, 14.586], [8.294, 7.384, 18.833], [7.653, 1.636, 13.974], [4.981, 7.354, 18.702], [4.764, 5.746, 17.029], [3.148, 4.045, 17.092], [3.131, 7.108, 20.448], [5.138, 10.505, 16.599], [1.355, 2.118, 18.829], [0.504, 3.163, 12.717], [0.631, 0.661, 16.638], [1.491, 2.615, 14.874], [5.107, 5.076, 12.803], [7.173, 2.123, 15.889], [4.092, 3.165, 14.372], [9.15, 3.379, 14.308]]}, "run_times": ["melt and quench of 2 cells with the learned potential PET-MAD, 64 runs (167 atoms): 2,176 to 5,663 s each on 4 vCPUs (AMD EPYC, Intel Xeon).", "r²SCAN relaxation, 126 runs (167 atoms): 623 to 8,731 s each on 16 vCPUs (AMD EPYC, Intel Xeon).", "HSE06 single point, 4 runs (167 atoms): 1,169 to 1,828 s each on 16 vCPUs (AMD EPYC, Intel Xeon).", "r²SCAN relaxation, with no result as it passed its time limit: 21,604 s on 16 vCPUs (Intel Xeon)."]}